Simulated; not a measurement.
{"formula": "ZrNbB4", "space_group": "P6/mmm", "property": "Bader charges", "method": {"name": "r²SCAN, with Bader's analysis of the density", "program": "our DFT code", "known_error": "In our tests on over 100 crystals, our DFT code's and VASP's mean charges of an element differed by 0.01 e in the median, and by about 0.3 e at most, in perchlorates, where our DFT code's match a calculation with all the electrons."}, "notes": ["A Bader charge is not an oxidation state: in a salt it's usually smaller, and in an alloy it also counts how the atoms share the space.", "Our own script averages the atoms' charges, and gives any maximum of the density on a bond between two like atoms of a non-metal or metalloid to those atoms.", "Electrons between the atoms, as in an electride, count as an atom's unless the density has a maximum there."], "structure": {"cell": {"a": 3.133, "c": 6.862}, "sites": [["Zr", "1a", 0, 0, 0], ["Nb", "1b", 0, 0, 0.5], ["B", "4h", "1/3", "2/3", 0.2584]], "relaxed_in": "r²SCAN", "starting_structure": "a calculated one from the Materials Project"}, "values": {"mean_charges_e": {"Zr": 1.61, "Nb": 1.44, "B": -0.76}, "mean_basin_volumes_Å3": {"Zr": 11.7, "Nb": 11.5, "B": 8.8}}, "ground_state": {"method": "r²SCAN", "program": "our DFT code", "energy_above_hull_meV_per_atom": 0, "magnetic_order": "none"}, "run_times": {"this_property": ["Our DFT code, r²SCAN single point with Bader charges (6 atoms, 1,792 k-points): 15 s on 4 vCPUs (AMD EPYC)."]}}